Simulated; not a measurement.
{"formula": "Y8P4Se3", "space_group": "C2/m", "property": "optical response and colour of a metal", "method": {"name": "r²SCAN", "program": "dft", "known_error": "In our tests on 21 metals, its reflectance near 633 nm missed the measured one by 4 percentage points in the median, but by 19 to 28 in copper, TiN and AuAl₂, and in an earlier test by 38 in VN."}, "notes": ["The spectrum is that of independent particles, without local fields or spin–orbit coupling. The free electrons' damping isn't calculated, but taken as 0.1 eV. The transitions between bands are smeared by 0.1 eV, and their lifetimes, which would smooth peaks and dips, are left out.", "A reflectance is a flat surface's at normal incidence, and the colour is that of its mirror reflection in daylight. They and ε are means over polarisations. The film is free-standing and has that mean ε, and the sunlight is AM1.5G. The sphere is far smaller than the wavelength, and a value for a range is a mean over photon energy. The dip is the lowest clear local minimum from 390 to 750 nm, and its place is only rough.", "The lowest plasmon is taken as the first energy at which ε₁ rises through zero with an ε₂ under 2, or under 5 if that zero is sharp. The strongest peak of energy loss can lie far higher. Over 8 eV ε₁ often grazes zero, so the plasmon can be many eV wide, and another zero could have counted. Its energy hasn't been tested against measurement."], "values": {"unscreened_plasma_energy_of_free_electrons_eV": 3.04, "least_unscreened_plasma_energy_over_polarisations_eV": 2.78, "polarisation_of_plasmon_and_onset": "in the direction in which the crystal conducts best", "lowest_plasmon_eV": 16.45, "interband_onset_eV": null, "reflectance_percent": {"450 nm": 24, "550 nm": 21, "633 nm": 22, "650 nm": 26}, "permittivity_at_633_nm": {"ε1": 0.95, "ε2": 3.9}, "dip_in_reflectance": {"wavelength_nm": 600, "reflectance_percent": 18}, "interband_ε2": {"0.5 eV": 36, "0.75 eV": 19, "1 eV": 17, "1.25 eV": 12, "1.5 eV": 7.5, "2 eV": 3.5, "3 eV": 5.9, "5 eV": 7.0}, "colour_CIELAB": {"L*": 53, "a*": -1, "b*": -6, "C*": 7}, "sunlight_absorbed_by_an_opaque_piece_percent": 58, "daylight_through_a_10_nm_film_percent": 65, "width_of_hyperbolic_range_eV": 0.0, "absorption_of_a_small_sphere_in_water_um2_per_um3": {"400 to 700 nm": 17, "700 to 1350 nm": 16}, "mean_interband_ε2_from_800_to_2500_nm": 16}, "structure": {"cell": {"a": 11.349, "b": 11.371, "c": 8.03, "beta": 134.87}, "sites": [["Y", "4g", 0, 0.2441, 0], ["Y", "4h", 0, 0.2427, 0.5], ["Y", "4i", 0.236, 0, 0.4844], ["Y", "4i", 0.242, 0, 0.9897], ["P", "2a", 0, 0, 0], ["P", "2c", 0, 0, 0.5], ["P", "4e", 0.25, 0.25, 0], ["Se", "2d", 0, 0.5, 0.5], ["Se", "4f", 0.25, 0.25, 0.5]], "relaxed_in": "r²SCAN", "starting_structure": "a calculated one from the Alexandria database"}, "ground_state": {"method": "r²SCAN", "program": "dft", "energy_above_hull_meV_per_atom": 41, "magnetic_order": "none"}, "notes_on_the_results": {"notes": ["The free electrons' plasma energy is 3.04 eV (3.2 at 22° from a, 3.1 along b and 2.8 at 67° from c). The plasmon is given for light polarised in the direction in which the crystal conducts best. That polarisation's ε₁ first rises through zero at 1.89 eV, but with an ε₂ of 3.5 that is too damped to count as a plasmon. With such a loss a zero counts only if its width is under a fifth of its energy, and this one's width is 0.64 eV. The lowest zero that is sharp, or has little loss, is the plasmon at 16.45 eV.", "Up to 8 eV, the mean ε₂ of the transitions between bands has a local peak of 7.4 at 6.0 eV. For light polarised in the direction in which the crystal conducts best, the ε₂ of the transitions between bands is already over 1 at 0.3 eV, the lowest energy that is looked at, so no onset is given. A clear window, in which it stays under 1 just above the plasmon, is looked for only where the plasmon lies under 5 eV.", "At 633 nm, depending on the polarisation, the reflectance runs from 19 to 26%, a contrast of 7 points.", "Between 0.5 and 5 eV, a small sphere of it in water absorbs with its most prominent peak at 1.77 eV, where its cross-section for each volume is 29 μm² per μm³ and ε is −1.2 + 4.4i for the polarisation that absorbs most. By 5 eV that cross-section has risen further, to 42. The sphere's plasmon needs ε₁ near −3.5 and a small ε₂.", "From 6.40 eV to 6.79 eV, ε₁ is negative for one polarisation and positive for another, and that is the widest of several such stretches. But to count as hyperbolic it has to be larger in size than ε₂ in both, and no such range is 0.05 eV wide. Within that stretch it comes nearest at 6.60 eV, where ε is −0.45 + 6.9i at 10° from a and 0.48 + 7.2i along b."]}, "run_times": {"this_property": ["r²SCAN single point with independent-particle optics (15 atoms, 192 k-points, 96-point k-mesh for the optics, 221 bands, k·p interpolation between the k-points): 47 s on 16 vCPUs (AMD EPYC)."]}}